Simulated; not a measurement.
{"material": "amorphous Al₀.₈Zr₀.₂O₁.₆ on Ge₇Sn", "family": "amorphous insulators on silicon, germanium and other cubic channels", "design": {"channel": "Ge7Sn", "host": "Al", "guest": "Zr", "share": 0.2, "nitrogen": 0}, "what": "one periodic stack of amorphous Al₀.₈Zr₀.₂O₁.₆ and Ge₇Sn(001), with two interfaces", "formula": "Al48Sn12Zr12Ge76O112", "method": "A stack is periodic, with two abrupt interfaces on Ge₇Sn(001), and has no native oxide, interlayer, hydrogen or fixed charge. The insulator has just enough extra anions to take the electrons of the faces' cut bonds. The channel is an unstrained, ordered cell of eight atoms, and not a random alloy. The insulator was melted and quenched between the faces by the learned potential PET-MAD, with every mass set to 25 u, under restraints that keep the channel whole, its back bonds free of anions, the anions apart and the film unpolarised. Then r²SCAN relaxed it for up to about eight steps at one k-point, with the channel's inner planes held, and lined up the two sides by the potentials at their atoms. The insulator's edges are medians over 6 cells of the glass alone, which PET-MAD quenched and r²SCAN relaxed. They are from PBE0 with 1/ε∞ of exact exchange, in one snapshot of PET-MAD's zero-point and 300 K vibrations. The channel's edges are HSE06's at r²SCAN's lattice, with the valence edge raised as spin–orbit coupling raises r²SCAN's. The code is our DFT code, but for the channel's lattice and spin–orbit shift and the glass's ε∞, which are VASP's.", "check_against_measurements": {"summary": "This method failed its check, against internal photoemission from one group on 12 channels and photoemission from seven groups on silicon. Between channels, a change in the insulator's conduction edge over the channel's valence edge was 0.68 eV off (root mean square), where 0.5 was allowed and predicting no change gives 0.70. A change of insulator was 0.69 eV off for electrons, against 0.64, and 0.87 for holes, against 0.92. Without silica, both were about twice as far off as predicting no change. Against internal photoemission, the conduction edges of insulators other than silica lay 0.5 eV too low on silicon, on average, and 0.5 eV too high on germanium. Barriers for holes were 0.7 eV too high on average, and Al₂O₃'s and HfO₂'s on silicon 0.9 to 2.3 eV too high. Nine of the alloy channels weren't compared, SiGe among them. The channel's gap, which the barrier for electrons subtracts, is unchecked, as are the density, the permittivity and the bonds.", "properties": {}}, "caveats": ["The potential feels no long-range field, and it sets where the ions near the interface end up, and so the interface's dipole. Melting eight pairs again in r²SCAN moved their mean barriers by up to 0.7 eV, and the standard errors leave that out.", "A stack has a gap if r²SCAN gives it over 0.3 eV at its one k-point. The others are averaged in, and the mean is unsound if they are the majority.", "By our own rule, a cell is partly crystallised if its cations' strongest Bragg peak is over half a perfect crystal's. Glassy ones have 0.15 to 0.4 of it, and some lie between.", "The hybrid's gaps of these glasses can miss those of real films by about 2 eV either way. Silica's is 9.9 eV against a measured 8.9 (Afanas'ev and Stesmans, 2000)."], "caution": "Some of these results are doubtful; see the notes after them.", "against_photoemission": "This very pair wasn't compared. In the check's Al₂O₃ on Ge₇Sn, the insulator's conduction edge over the channel's valence edge is within 0.1 eV of one group's measured value, and the barrier for holes is 0.97 eV above what follows from that group's gap of the insulator. This design may miss by another amount.", "this_stack": {"electron_barrier_ev": 3.925, "hole_barrier_ev": 2.977, "r2scan_gap_at_one_k_point_ev": 0.372}, "mean_of_all_stacks": {"electron_barrier_ev": 3.314, "hole_barrier_ev": 3.587, "percent_with_a_gap": 80.0}, "partly_crystallised": false, "strongest_bragg_peak_of_the_cations": 0.142, "mean_atom_of_the_channel_faces": {"bonds_to_insulator_anions": 2.125, "bonds_to_insulator_cations": 0.0, "bonds_along_the_face": 0.0, "share_with_under_four_bonds": 0.0}, "largest_force_left_ev_angstrom": 0.288, "quench_ps": 14.1, "structure_from_learned_potential": {"lattice_angstrom": [[11.592, 0.0, 0.0], [0.0, 11.592, 0.0], [0.0, 0.0, 32.428]], "sites_fractional": [["Ge", 0.0033, 0.9955, 0.4673], ["Ge", 0.3046, 0.2901, 0.4478], ["Ge", 0.0575, 0.4998, 0.4543], ["Ge", 0.2312, 0.7285, 0.4502], ["Ge", 0.542, 0.0298, 0.4589], ["Ge", 0.7419, 0.2277, 0.4459], ["Ge", 0.5105, 0.4875, 0.4581], ["Ge", 0.7832, 0.7882, 0.4478], ["Ge", 0.153, 0.3786, 0.4019], ["Sn", 0.3949, 0.1208, 0.4051], ["Ge", 0.1202, 0.8739, 0.4075], ["Sn", 0.3945, 0.6293, 0.4078], ["Ge", 0.6285, 0.371, 0.4058], ["Sn", 0.9006, 0.1188, 0.4047], ["Ge", 0.6331, 0.8895, 0.4067], ["Sn", 0.8958, 0.6198, 0.4099], ["Ge", 0.0153, 0.2612, 0.3588], ["Ge", 0.2469, 0.9958, 0.3611], ["Ge", 0.0073, 0.7542, 0.3583], ["Ge", 0.2618, 0.5081, 0.3573], ["Ge", 0.5071, 0.2578, 0.3569], ["Ge", 0.7537, 0.0036, 0.3584], ["Ge", 0.5128, 0.7628, 0.3599], ["Ge", 0.7511, 0.4993, 0.3617], ["Ge", 0.125, 0.125, 0.3143], ["Ge", 0.375, 0.375, 0.3143], ["Ge", 0.125, 0.625, 0.3143], ["Ge", 0.375, 0.875, 0.3143], ["Ge", 0.625, 0.125, 0.3143], ["Ge", 0.875, 0.375, 0.3143], ["Ge", 0.625, 0.625, 0.3143], ["Ge", 0.875, 0.875, 0.3143], ["Ge", 0.0041, 0.9959, 0.2711], ["Ge", 0.2459, 0.2541, 0.2711], ["Ge", 0.0041, 0.4959, 0.2711], ["Ge", 0.2459, 0.7541, 0.2711], ["Ge", 0.5041, 0.9959, 0.2711], ["Ge", 0.7459, 0.2541, 0.2711], ["Ge", 0.5041, 0.4959, 0.2711], ["Ge", 0.7459, 0.7541, 0.2711], ["Ge", 0.125, 0.375, 0.2249], ["Sn", 0.375, 0.125, 0.2249], ["Ge", 0.125, 0.875, 0.2249], ["Sn", 0.375, 0.625, 0.2249], ["Ge", 0.625, 0.375, 0.2249], ["Sn", 0.875, 0.125, 0.2249], ["Ge", 0.625, 0.875, 0.2249], ["Sn", 0.875, 0.625, 0.2249], ["Ge", 0.0041, 0.2541, 0.1787], ["Ge", 0.2459, 0.9959, 0.1787], ["Ge", 0.0041, 0.7541, 0.1787], ["Ge", 0.2459, 0.4959, 0.1787], ["Ge", 0.5041, 0.2541, 0.1787], ["Ge", 0.7459, 0.9959, 0.1787], ["Ge", 0.5041, 0.7541, 0.1787], ["Ge", 0.7459, 0.4959, 0.1787], ["Ge", 0.125, 0.125, 0.1355], ["Ge", 0.375, 0.375, 0.1355], ["Ge", 0.125, 0.625, 0.1355], ["Ge", 0.375, 0.875, 0.1355], ["Ge", 0.625, 0.125, 0.1355], ["Ge", 0.875, 0.375, 0.1355], ["Ge", 0.625, 0.625, 0.1355], ["Ge", 0.875, 0.875, 0.1355], ["Ge", 0.0059, 0.9884, 0.0914], ["Ge", 0.2497, 0.2566, 0.0937], ["Ge", 0.0054, 0.4918, 0.0922], ["Ge", 0.2419, 0.7577, 0.0929], ["Ge", 0.5061, 0.9962, 0.0902], ["Ge", 0.7418, 0.2602, 0.0933], ["Ge", 0.5028, 0.492, 0.0926], ["Ge", 0.7467, 0.7601, 0.0904], ["Ge", 0.1359, 0.3778, 0.0468], ["Sn", 0.3866, 0.1415, 0.0465], ["Ge", 0.1245, 0.8655, 0.0425], ["Sn", 0.3681, 0.6239, 0.0496], ["Ge", 0.6186, 0.3705, 0.0454], ["Sn", 0.8829, 0.1358, 0.051], ["Ge", 0.6333, 0.8858, 0.0408], ["Sn", 0.8838, 0.6289, 0.0475], ["Ge", 0.0421, 0.229, 0.0047], ["Ge", 0.2353, 0.017, 0.0071], ["Ge", 0.0289, 0.7142, 0.9932], ["Ge", 0.2354, 0.5082, 0.9985], ["Ge", 0.5328, 0.2291, 0.9882], ["Ge", 0.754, 0.0316, 0.9963], ["Ge", 0.5159, 0.7346, 0.0051], ["Ge", 0.7181, 0.5287, 0.0077], ["O", 0.4607, 0.8007, 0.6942], ["O", 0.8918, 0.2733, 0.5579], ["Zr", 0.3247, 0.9003, 0.6621], ["Al", 0.5372, 0.4389, 0.6773], ["O", 0.3575, 0.6083, 0.5743], ["O", 0.0614, 0.9165, 0.7697], ["Al", 0.5035, 0.5633, 0.8551], ["O", 0.5601, 0.1436, 0.5874], ["O", 0.8748, 0.3162, 0.8447], ["Al", 0.5383, 0.8574, 0.8547], ["O", 0.2498, 0.2379, 0.4956], ["O", 0.9671, 0.4693, 0.9148], ["O", 0.344, 0.9641, 0.9747], ["O", 0.4706, 0.7091, 0.873], ["O", 0.9673, 0.0788, 0.8054], ["O", 0.1827, 0.8916, 0.6957], ["O", 0.442, 0.1335, 0.8309], ["Al", 0.4595, 0.6472, 0.714], ["O", 0.0279, 0.3874, 0.4974], ["O", 0.2737, 0.3105, 0.8079], ["Al", 0.1711, 0.9552, 0.8937], ["Al", 0.2426, 0.8969, 0.5234], ["Al", 0.881, 0.908, 0.6193], ["O", 0.2825, 0.1113, 0.753], ["O", 0.3156, 0.4363, 0.9617], ["Al", 0.6136, 0.3068, 0.7748], ["O", 0.3935, 0.3014, 0.8822], ["O", 0.109, 0.213, 0.5647], ["O", 0.6471, 0.1286, 0.9736], ["O", 0.1428, 0.8839, 0.8471], ["O", 0.5495, 0.7761, 0.6206], ["O", 0.6768, 0.1023, 0.4702], ["Al", 0.1782, 0.9848, 0.7414], ["O", 0.4347, 0.565, 0.6656], ["Zr", 0.6007, 0.8988, 0.6713], ["Al", 0.6737, 0.1228, 0.7324], ["Al", 0.7609, 0.9351, 0.8296], ["O", 0.8423, 0.2717, 0.6628], ["O", 0.5528, 0.245, 0.5164], ["O", 0.6314, 0.5857, 0.8303], ["Al", 0.384, 0.8784, 0.9338], ["Al", 0.7003, 0.6009, 0.5203], ["O", 0.2659, 0.3726, 0.7245], ["O", 0.7345, 0.8823, 0.6241], ["O", 0.5028, 0.6846, 0.768], ["Zr", 0.6953, 0.2174, 0.5494], ["O", 0.7885, 0.2699, 0.9208], ["Zr", 0.944, 0.5569, 0.7586], ["Al", 0.773, 0.3646, 0.6955], ["O", 0.7804, 0.0846, 0.8593], ["O", 0.6862, 0.8069, 0.8459], ["O", 0.1729, 0.7993, 0.5621], ["Al", 0.8831, 0.3795, 0.5207], ["O", 0.5533, 0.5205, 0.7255], ["Al", 0.4531, 0.6552, 0.6191], ["O", 0.0375, 0.95, 0.9188], ["Zr", 0.4234, 0.1675, 0.5447], ["O", 0.4779, 0.5129, 0.9076], ["O", 0.7078, 0.6926, 0.4794], ["O", 0.5953, 0.1435, 0.8935], ["O", 0.7471, 0.6779, 0.7748], ["O", 0.0897, 0.5053, 0.784], ["O", 0.4135, 0.2141, 0.9533], ["Al", 0.109, 0.2518, 0.5128], ["O", 0.1095, 0.0948, 0.9829], ["O", 0.3094, 0.6381, 0.7296], ["O", 0.7782, 0.3028, 0.4915], ["O", 0.3064, 0.9042, 0.7581], ["Zr", 0.3433, 0.7467, 0.7807], ["O", 0.8981, 0.8537, 0.5663], ["O", 0.457, 0.0179, 0.6545], ["Al", 0.9919, 0.0888, 0.9342], ["O", 0.8644, 0.9052, 0.4821], ["O", 0.2592, 0.4139, 0.6398], ["O", 0.8135, 0.5068, 0.5331], ["O", 0.3061, 0.8077, 0.4879], ["O", 0.8681, 0.5864, 0.6324], ["Al", 0.8261, 0.1288, 0.6706], ["O", 0.555, 0.5275, 0.5122], ["Al", 0.4286, 0.3152, 0.827], ["Al", 0.7747, 0.4304, 0.8304], ["O", 0.6933, 0.4344, 0.7831], ["Zr", 0.731, 0.5093, 0.6045], ["Zr", 0.2197, 0.4736, 0.8206], ["O", 0.1183, 0.5878, 0.9704], ["O", 0.4788, 0.9404, 0.899], ["O", 0.6591, 0.2808, 0.7206], ["O", 0.4372, 0.7463, 0.9559], ["Al", 0.6239, 0.5761, 0.7727], ["Zr", 0.436, 0.0177, 0.7808], ["O", 0.4811, 0.3007, 0.6533], ["Al", 0.4211, 0.3763, 0.9283], ["O", 0.5545, 0.0228, 0.7358], ["O", 0.0674, 0.5486, 0.7022], ["O", 0.6797, 0.1674, 0.7857], ["Al", 0.4016, 0.6427, 0.9164], ["O", 0.8341, 0.0459, 0.9464], ["Zr", 0.9929, 0.6603, 0.6621], ["O", 0.3225, 0.1813, 0.6006], ["Al", 0.6599, 0.8019, 0.5848], ["O", 0.4622, 0.0303, 0.504], ["O", 0.0515, 0.0539, 0.7138], ["O", 0.8205, 0.0716, 0.5517], ["Al", 0.7599, 0.6722, 0.8351], ["Al", 0.9018, 0.167, 0.8415], ["O", 0.134, 0.63, 0.6276], ["Al", 0.8048, 0.7895, 0.745], ["Al", 0.9403, 0.022, 0.7527], ["Al", 0.1103, 0.5536, 0.9092], ["O", 0.5667, 0.3539, 0.9527], ["O", 0.9953, 0.8384, 0.6461], ["O", 0.6668, 0.0936, 0.6682], ["O", 0.6626, 0.883, 0.5403], ["Al", 0.6157, 0.1441, 0.8367], ["O", 0.4294, 0.8695, 0.8165], ["O", 0.9859, 0.1714, 0.8873], ["O", 0.8651, 0.5546, 0.8209], ["O", 0.2461, 0.6707, 0.8238], ["O", 0.2577, 0.6219, 0.9054], ["O", 0.693, 0.3545, 0.5825], ["O", 0.5886, 0.3041, 0.8338], ["O", 0.8238, 0.0876, 0.724], ["Al", 0.7335, 0.1286, 0.913], ["O", 0.1513, 0.4479, 0.8733], ["O", 0.7119, 0.8339, 0.7071], ["O", 0.6175, 0.6313, 0.9884], ["O", 0.0127, 0.1301, 0.4994], ["O", 0.9054, 0.8789, 0.8535], ["O", 0.0471, 0.017, 0.5775], ["O", 0.683, 0.4541, 0.6628], ["Al", 0.2327, 0.6868, 0.5932], ["Al", 0.936, 0.3158, 0.9037], ["Al", 0.3107, 0.2636, 0.7574], ["O", 0.7689, 0.4894, 0.9576], ["Al", 0.8395, 0.552, 0.9115], ["O", 0.2591, 0.8381, 0.9086], ["O", 0.9885, 0.2476, 0.9546], ["Al", 0.6928, 0.3846, 0.9259], ["O", 0.2795, 0.0224, 0.5492], ["O", 0.1937, 0.0139, 0.6355], ["Zr", 0.4122, 0.1271, 0.8953], ["O", 0.4109, 0.4788, 0.8254], ["O", 0.7374, 0.4653, 0.8835], ["O", 0.3862, 0.4045, 0.4709], ["O", 0.938, 0.7563, 0.9538], ["O", 0.705, 0.6644, 0.5692], ["O", 0.146, 0.6128, 0.4753], ["O", 0.863, 0.443, 0.7283], ["Al", 0.0674, 0.9745, 0.6657], ["Al", 0.1938, 0.0949, 0.5881], ["O", 0.4053, 0.3592, 0.5669], ["O", 0.0613, 0.6915, 0.8876], ["O", 0.9243, 0.7117, 0.724], ["O", 0.6086, 0.9888, 0.8259], ["O", 0.3276, 0.7619, 0.6267], ["Al", 0.4592, 0.4963, 0.5578], ["Al", 0.0183, 0.929, 0.8205], ["Al", 0.9641, 0.1382, 0.5574], ["Al", 0.9455, 0.7909, 0.8988], ["Al", 0.798, 0.9328, 0.5322], ["Al", 0.3554, 0.3219, 0.6173], ["O", 0.0895, 0.9115, 0.5044], ["O", 0.2514, 0.0769, 0.8974], ["O", 0.5498, 0.5391, 0.5996], ["O", 0.4609, 0.2818, 0.7693], ["Al", 0.5362, 0.1498, 0.642], ["O", 0.9206, 0.0375, 0.6443], ["Zr", 0.2318, 0.5034, 0.6898], ["O", 0.8323, 0.9122, 0.7781], ["Al", 0.0437, 0.8794, 0.5564], ["Al", 0.2002, 0.739, 0.8706], ["O", 0.8289, 0.6852, 0.8884]]}, "structure_after_r2scan": {"lattice_angstrom": [[11.592, 0.0, 0.0], [0.0, 11.592, 0.0], [0.0, 0.0, 32.428]], "sites_fractional": [["Ge", 0.9851, 0.9898, 0.4619], ["Ge", 0.2878, 0.2841, 0.4444], ["Ge", 0.0445, 0.4953, 0.451], ["Ge", 0.2183, 0.7227, 0.447], ["Ge", 0.5301, 0.0265, 0.4548], ["Ge", 0.7262, 0.2305, 0.4423], ["Ge", 0.4927, 0.4818, 0.4566], ["Ge", 0.7673, 0.7784, 0.4461], ["Ge", 0.1426, 0.3764, 0.3997], ["Sn", 0.386, 0.12, 0.4033], ["Ge", 0.1111, 0.8705, 0.4064], ["Sn", 0.3883, 0.6307, 0.4079], ["Ge", 0.6146, 0.3708, 0.4043], ["Sn", 0.8867, 0.1227, 0.4042], ["Ge", 0.6255, 0.8845, 0.4055], ["Sn", 0.8867, 0.6183, 0.4086], ["Ge", 0.0099, 0.2567, 0.3573], ["Ge", 0.2415, 0.9912, 0.3598], ["Ge", 0.0029, 0.7507, 0.3572], ["Ge", 0.2591, 0.5054, 0.357], ["Ge", 0.5013, 0.2544, 0.3553], ["Ge", 0.7488, 0.9997, 0.3577], ["Ge", 0.5089, 0.7592, 0.3584], ["Ge", 0.745, 0.4957, 0.3607], ["Ge", 0.125, 0.125, 0.3143], ["Ge", 0.375, 0.375, 0.3143], ["Ge", 0.125, 0.625, 0.3143], ["Ge", 0.375, 0.875, 0.3143], ["Ge", 0.625, 0.125, 0.3143], ["Ge", 0.875, 0.375, 0.3143], ["Ge", 0.625, 0.625, 0.3143], ["Ge", 0.875, 0.875, 0.3143], ["Ge", 0.0041, 0.9959, 0.2711], ["Ge", 0.2459, 0.2541, 0.2711], ["Ge", 0.0041, 0.4959, 0.2711], ["Ge", 0.2459, 0.7541, 0.2711], ["Ge", 0.5041, 0.9959, 0.2711], ["Ge", 0.7459, 0.2541, 0.2711], ["Ge", 0.5041, 0.4959, 0.2711], ["Ge", 0.7459, 0.7541, 0.2711], ["Ge", 0.125, 0.375, 0.2249], ["Sn", 0.375, 0.125, 0.2249], ["Ge", 0.125, 0.875, 0.2249], ["Sn", 0.375, 0.625, 0.2249], ["Ge", 0.625, 0.375, 0.2249], ["Sn", 0.875, 0.125, 0.2249], ["Ge", 0.625, 0.875, 0.2249], ["Sn", 0.875, 0.625, 0.2249], ["Ge", 0.0041, 0.2541, 0.1787], ["Ge", 0.2459, 0.9959, 0.1787], ["Ge", 0.0041, 0.7541, 0.1787], ["Ge", 0.2459, 0.4959, 0.1787], ["Ge", 0.5041, 0.2541, 0.1787], ["Ge", 0.7459, 0.9959, 0.1787], ["Ge", 0.5041, 0.7541, 0.1787], ["Ge", 0.7459, 0.4959, 0.1787], ["Ge", 0.125, 0.125, 0.1355], ["Ge", 0.375, 0.375, 0.1355], ["Ge", 0.125, 0.625, 0.1355], ["Ge", 0.375, 0.875, 0.1355], ["Ge", 0.625, 0.125, 0.1355], ["Ge", 0.875, 0.375, 0.1355], ["Ge", 0.625, 0.625, 0.1355], ["Ge", 0.875, 0.875, 0.1355], ["Ge", 0.0033, 0.9867, 0.0899], ["Ge", 0.2477, 0.2586, 0.0927], ["Ge", 0.9997, 0.4942, 0.0918], ["Ge", 0.239, 0.7571, 0.0919], ["Ge", 0.5086, 0.9944, 0.0911], ["Ge", 0.7409, 0.261, 0.0923], ["Ge", 0.499, 0.493, 0.0915], ["Ge", 0.7451, 0.7596, 0.0894], ["Ge", 0.1215, 0.3725, 0.0459], ["Sn", 0.3844, 0.1338, 0.0486], ["Ge", 0.1187, 0.8603, 0.0399], ["Sn", 0.3539, 0.6157, 0.0467], ["Ge", 0.6045, 0.3612, 0.0449], ["Sn", 0.8723, 0.1266, 0.0481], ["Ge", 0.6229, 0.8792, 0.0384], ["Sn", 0.8698, 0.6206, 0.0447], ["Ge", 0.0363, 0.215, 0.0042], ["Ge", 0.2427, 0.0089, 0.0088], ["Ge", 0.0051, 0.7081, 0.9885], ["Ge", 0.213, 0.5017, 0.9959], ["Ge", 0.5045, 0.2212, 0.9862], ["Ge", 0.7327, 0.0331, 0.9939], ["Ge", 0.5007, 0.7267, 0.0026], ["Ge", 0.7004, 0.5205, 0.007], ["O", 0.4304, 0.7968, 0.6896], ["O", 0.8702, 0.2695, 0.5533], ["Zr", 0.2974, 0.9017, 0.6579], ["Al", 0.5099, 0.4542, 0.6609], ["O", 0.3358, 0.6046, 0.5716], ["O", 0.0366, 0.9078, 0.7684], ["Al", 0.4705, 0.5527, 0.8516], ["O", 0.5412, 0.1408, 0.583], ["O", 0.8276, 0.3069, 0.8385], ["Al", 0.5106, 0.8461, 0.8506], ["O", 0.2336, 0.2309, 0.4922], ["O", 0.9371, 0.4585, 0.9089], ["O", 0.3358, 0.9672, 0.9688], ["O", 0.4425, 0.6987, 0.8692], ["O", 0.935, 0.0676, 0.8022], ["O", 0.157, 0.8878, 0.692], ["O", 0.423, 0.1298, 0.8269], ["Al", 0.4202, 0.646, 0.7091], ["O", 0.0107, 0.383, 0.493], ["O", 0.246, 0.2985, 0.8048], ["Al", 0.1479, 0.9524, 0.8931], ["Al", 0.2178, 0.8867, 0.5204], ["Al", 0.8553, 0.8944, 0.6167], ["O", 0.2568, 0.1034, 0.7488], ["O", 0.2869, 0.4266, 0.9584], ["Al", 0.5844, 0.2937, 0.7669], ["O", 0.3743, 0.2934, 0.8784], ["O", 0.0872, 0.2086, 0.5603], ["O", 0.622, 0.1232, 0.9702], ["O", 0.1089, 0.8739, 0.8483], ["O", 0.5209, 0.7721, 0.616], ["O", 0.6637, 0.1021, 0.4648], ["Al", 0.1504, 0.9773, 0.7386], ["O", 0.3816, 0.5682, 0.6607], ["Zr", 0.5739, 0.8923, 0.6672], ["Al", 0.6472, 0.1054, 0.7288], ["Al", 0.7322, 0.921, 0.8267], ["O", 0.8133, 0.2557, 0.6568], ["O", 0.5311, 0.2399, 0.5113], ["O", 0.6006, 0.5606, 0.8266], ["Al", 0.3651, 0.8699, 0.9305], ["Al", 0.68, 0.5925, 0.5172], ["O", 0.24, 0.368, 0.7217], ["O", 0.7083, 0.872, 0.6196], ["O", 0.4633, 0.6674, 0.765], ["Zr", 0.6736, 0.2155, 0.5444], ["O", 0.7644, 0.2599, 0.9192], ["Zr", 0.9111, 0.5337, 0.7561], ["Al", 0.7445, 0.3462, 0.6907], ["O", 0.7504, 0.0728, 0.8559], ["O", 0.6568, 0.7918, 0.8423], ["O", 0.1432, 0.7893, 0.5579], ["Al", 0.8649, 0.3788, 0.5173], ["O", 0.53, 0.5343, 0.7113], ["Al", 0.4186, 0.6587, 0.6168], ["O", 0.0275, 0.9674, 0.9234], ["Zr", 0.403, 0.159, 0.54], ["O", 0.4484, 0.5036, 0.9043], ["O", 0.6844, 0.6826, 0.4755], ["O", 0.5691, 0.1403, 0.8894], ["O", 0.7037, 0.672, 0.771], ["O", 0.0558, 0.4874, 0.7832], ["O", 0.3876, 0.2079, 0.9498], ["Al", 0.0915, 0.2466, 0.5086], ["O", 0.139, 0.1088, 0.989], ["O", 0.2718, 0.6361, 0.7265], ["O", 0.7567, 0.3077, 0.4878], ["O", 0.2771, 0.8967, 0.7557], ["Zr", 0.3074, 0.7364, 0.778], ["O", 0.8731, 0.8474, 0.5629], ["O", 0.4311, 0.0163, 0.6496], ["Al", 0.9521, 0.0925, 0.9277], ["O", 0.8419, 0.8965, 0.4782], ["O", 0.2283, 0.3983, 0.6352], ["O", 0.8021, 0.5098, 0.5289], ["O", 0.2887, 0.8002, 0.4861], ["O", 0.8517, 0.5787, 0.6279], ["Al", 0.7992, 0.1139, 0.6666], ["O", 0.5343, 0.5198, 0.5112], ["Al", 0.4032, 0.3057, 0.823], ["Al", 0.7066, 0.4167, 0.8261], ["O", 0.6507, 0.4279, 0.7718], ["Zr", 0.7145, 0.5039, 0.6019], ["Zr", 0.1906, 0.4606, 0.818], ["O", 0.0916, 0.5768, 0.9674], ["O", 0.4567, 0.9311, 0.8944], ["O", 0.6342, 0.2585, 0.7151], ["O", 0.4194, 0.7383, 0.953], ["Al", 0.5875, 0.5677, 0.7638], ["Zr", 0.409, 0.0072, 0.7772], ["O", 0.4578, 0.2989, 0.6461], ["Al", 0.3942, 0.3664, 0.9255], ["O", 0.5256, 0.009, 0.7316], ["O", 0.0405, 0.5362, 0.6998], ["O", 0.6492, 0.1551, 0.7815], ["Al", 0.3762, 0.6344, 0.914], ["O", 0.8028, 0.0357, 0.9421], ["Zr", 0.9707, 0.6511, 0.6614], ["O", 0.3, 0.1724, 0.5947], ["Al", 0.6321, 0.7944, 0.5804], ["O", 0.4465, 0.0247, 0.4993], ["O", 0.0221, 0.0438, 0.7113], ["O", 0.7979, 0.0685, 0.5447], ["Al", 0.7238, 0.6548, 0.8294], ["Al", 0.8646, 0.1603, 0.8355], ["O", 0.116, 0.6227, 0.6276], ["Al", 0.7729, 0.7765, 0.7416], ["Al", 0.9126, 0.0086, 0.7498], ["Al", 0.0858, 0.5408, 0.9068], ["O", 0.5391, 0.3481, 0.9524], ["O", 0.9699, 0.8284, 0.6442], ["O", 0.6409, 0.0788, 0.6633], ["O", 0.6412, 0.8726, 0.5355], ["Al", 0.5902, 0.1338, 0.8329], ["O", 0.4022, 0.8585, 0.8124], ["O", 0.95, 0.1733, 0.8812], ["O", 0.8201, 0.5348, 0.8148], ["O", 0.2149, 0.6611, 0.8224], ["O", 0.231, 0.6161, 0.9043], ["O", 0.669, 0.3601, 0.5737], ["O", 0.5739, 0.3035, 0.8285], ["O", 0.7962, 0.0699, 0.72], ["Al", 0.7037, 0.1207, 0.91], ["O", 0.1302, 0.4345, 0.872], ["O", 0.6873, 0.8279, 0.7025], ["O", 0.6042, 0.6257, 0.9862], ["O", 0.9952, 0.1274, 0.494], ["O", 0.8778, 0.8692, 0.8526], ["O", 0.0234, 0.0124, 0.5715], ["O", 0.6637, 0.4401, 0.6575], ["Al", 0.2054, 0.6814, 0.5903], ["Al", 0.8962, 0.3155, 0.8925], ["Al", 0.2824, 0.2563, 0.7536], ["O", 0.7471, 0.4789, 0.9563], ["Al", 0.8074, 0.5377, 0.908], ["O", 0.2356, 0.8326, 0.907], ["O", 0.9725, 0.2253, 0.9552], ["Al", 0.6673, 0.3731, 0.9266], ["O", 0.2557, 0.014, 0.5444], ["O", 0.1646, 0.0114, 0.6314], ["Zr", 0.3881, 0.1193, 0.8926], ["O", 0.38, 0.4678, 0.8216], ["O", 0.7039, 0.45, 0.8827], ["O", 0.3637, 0.4041, 0.4655], ["O", 0.916, 0.7513, 0.9483], ["O", 0.6692, 0.6517, 0.5667], ["O", 0.1347, 0.606, 0.4716], ["O", 0.8385, 0.4179, 0.724], ["Al", 0.0405, 0.9679, 0.6625], ["Al", 0.1693, 0.0881, 0.5831], ["O", 0.3817, 0.3542, 0.5627], ["O", 0.0335, 0.6753, 0.8838], ["O", 0.8907, 0.693, 0.7223], ["O", 0.582, 0.9768, 0.8222], ["O", 0.299, 0.768, 0.6202], ["Al", 0.439, 0.4906, 0.5579], ["Al", 0.99, 0.9207, 0.819], ["Al", 0.9421, 0.1343, 0.5518], ["Al", 0.9112, 0.7645, 0.8927], ["Al", 0.775, 0.9269, 0.5283], ["Al", 0.3285, 0.3127, 0.6122], ["O", 0.0663, 0.9033, 0.4999], ["O", 0.2306, 0.0712, 0.8864], ["O", 0.5194, 0.5253, 0.6055], ["O", 0.4328, 0.2745, 0.7656], ["Al", 0.5136, 0.1468, 0.6376], ["O", 0.8955, 0.0256, 0.6401], ["Zr", 0.2044, 0.4937, 0.6843], ["O", 0.8054, 0.8966, 0.7757], ["Al", 0.0175, 0.8738, 0.5518], ["Al", 0.1724, 0.7314, 0.8695], ["O", 0.7962, 0.6671, 0.883]]}, "definitions": "The barrier for holes is the channel's valence edge less the insulator's, and that for electrons is the insulator's conduction edge less the channel's. By our own rule, the glass's valence edge passes over one filled level for every 20 anions, which in oxides usually puts it 0.2 to 0.7 eV under the highest, and with nitrogen can put it further. Its conduction edge passes over up to as many empty levels that are spread over fewer than ten atoms.", "notes_on_the_results": {"caveats": ["The channel has next to no gap in this calculation, and any that the real one has would lower the barrier for electrons."]}, "run_times": ["r²SCAN and HSE06 on the channel's crystal in our DFT code (8 atoms): 55 s on 16 vCPUs (Intel Xeon).", "melt, quench and vibrations of the glass with PET-MAD, 6 runs (117 atoms): 1,742 to 2,036 s each on 4 vCPUs (AMD EPYC).", "r²SCAN relaxation of the glass in our DFT code, 6 runs (117 atoms): 76 to 155 s each on 16 vCPUs (AMD EPYC).", "levels of the glass in our DFT code, once with HSE06 and twice with dielectric-dependent PBE0, 6 runs (117 atoms): 183 to 351 s each on 16 vCPUs (AMD EPYC, Intel Xeon).", "melt and quench of the insulator on the channel with PET-MAD, 10 runs (260 atoms): 1,237 to 2,279 s each on 16 vCPUs (AMD EPYC).", "r²SCAN relaxation of the stack in our DFT code, 10 runs (260 atoms): 225 to 798 s each on 16 vCPUs (AMD EPYC, Intel Xeon)."]}